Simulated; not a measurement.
{"formula": "Zr4Nb2C3Bi3", "space_group": "C2/c", "property": "relaxed structure and formation energy", "method": {"name": "r²SCAN", "program": "our DFT code", "known_error": "On compounds other than oxides and halides in our tests, it missed measured formation enthalpies by 0.06 eV per atom and volumes by 1.6% on average. Its competing phases and elements may have used any of our builds. Put on one zero, their energies agreed within 0.13 meV per atom in nine of ten, but about one magnetic run in fifty ended in another state."}, "notes": ["A learned potential took the relaxation's first steps, and DFT finished it. No distortion of lower symmetry was looked for, except any that an order of spins or orbitals brings, so the crystal may be unstable against one.", "The values with spin–orbit coupling rest on a further run, with no atom moved. All the others leave it out. In our tests on six compounds, our DFT code and VASP differed by 0.01 eV per atom on average in the coupling's effect on the formation energy.", "The hull is built from a list of measured and predicted phases of these elements, in the same method. Most of those were relaxed by a learned potential and then loosely by DFT, which in a few left the potential's cell as it was.", "In our tests the cohesive energies of 22 transition metals missed by 0.4 eV per atom on average, and a compound carries its elements' errors in proportion.", "Without spin–orbit coupling, which lowers free atoms of Tl, Pb, Bi and Po, the cohesive energy is too high.", "The states at the Fermi level are averaged over about 0.1 eV.", "A label such as Zr1 counts that element's sites, in the structure's order.", "Our list of phases has no other structure of this formula, so none was compared."], "values": {"formation_energy_eV_per_atom": -0.606, "energy_above_hull_meV_per_atom": 82, "cohesive_energy_eV_per_atom": 6.05, "band_gap_eV": 0.0, "states_at_fermi_level_per_eV_per_atom": 0.51, "unenhanced_sommerfeld_coefficient_mJ_per_K2_per_mol_of_atoms": 1.19, "density_g_per_cm3": 9.27, "volume_Å3_per_atom": 18.12, "magnetic_order": "none", "formation_energy_with_spin_orbit_eV_per_atom": -0.59, "band_gap_with_spin_orbit_eV": 0.0, "states_at_fermi_level_with_spin_orbit_per_eV_per_atom": 0.52, "dimensions_of_bonding": 3, "is_polar": false, "nearest_neighbours_Å": {"Nb–C": 2.24, "Zr–C": 2.32, "Zr–Bi": 3.07}, "neighbours": {"Zr1 and Zr2": "3 C at 2.32 to 2.33 Å, 4 Nb (1 at 2.98 to 2.99 and 3 at 3.45 to 3.50 Å), 3 Bi at 3.07 Å and 5 Zr at 3.08 to 3.50 Å", "Nb": "3 C (2 at 2.24 and 1 at 2.25 Å), 1 Nb at 2.89 Å, 8 Zr (2 at 2.98 to 2.99 and 6 at 3.45 to 3.50 Å) and 3 Bi (1 at 3.11 and 2 at 3.12 Å)", "C1": "2 Nb at 2.24 Å and 4 Zr at 2.33 Å [CNb₂Zr₄ octahedron, angles 81 to 99°]", "C2": "2 Nb at 2.24 and 2.25 Å and 4 Zr (1 at 2.32 and 3 at 2.33 Å) [CNb₂Zr₄ octahedron, angles 80 to 100°]", "Bi1 and Bi2": "4 Zr at 3.07 Å, 2 Nb at 3.11 to 3.12 Å and 6 Bi at 3.34 to 3.55 Å"}, "lowest_mixture_of_other_formulas": [{"formula": "Zr3C2Bi2", "space_group": "R-3m", "share_of_atoms": 0.583, "formation_energy_eV_per_atom": -0.788, "structure_is_from": "our own calculations"}, {"formula": "Nb2C", "space_group": "Pnma", "share_of_atoms": 0.25, "formation_energy_eV_per_atom": -0.591, "structure_is_from": "the Materials Project"}, {"formula": "ZrBi", "space_group": "Cmcm", "share_of_atoms": 0.167, "formation_energy_eV_per_atom": -0.477, "structure_is_from": "the Materials Project"}], "energy_above_that_mixture_meV_per_atom": 82}, "structure": {"cell": {"a": 10.383, "b": 6.032, "c": 14.315, "beta": 104}, "sites": [["Zr", "8f", 0.1117, 0.0812, 0.0849], ["Zr", "8f", 0.2206, 0.0839, 0.4153], ["Nb", "8f", 0.0598, 0.4154, 0.9259], ["C", "4c", 0.25, 0.25, 0], ["C", "8f", 0.0826, 0.2526, 0.5], ["Bi", "4e", 0, 0.903, 0.25], ["Bi", "8f", 0.1606, 0.4216, 0.2495]], "relaxed_in": "r²SCAN", "before_relaxation": {"source": "a calculated one from the Open Quantum Materials Database", "space_group": "C2/c", "cell": {"a": 10.395, "b": 6.019, "c": 14.495, "beta": 103.81}, "sites": [["Zr", "8f", 0.1115, 0.0805, 0.0842], ["Zr", "8f", 0.2204, 0.0844, 0.4159], ["Nb", "8f", 0.0605, 0.4146, 0.9259], ["C", "4c", 0.25, 0.25, 0], ["C", "8f", 0.082, 0.2543, 0.5], ["Bi", "4e", 0, 0.905, 0.25], ["Bi", "8f", 0.161, 0.4222, 0.2493]]}}, "notes_on_the_results": {"notes": ["Through its 3 C, each Zr shares edges with 2 Zr and 1 Nb, and corners with 5 Zr (Zr–C–Zr 96 to 180°) and 4 Nb. Through its 3 C, Nb shares edges with 2 Zr and 1 Nb, and corners with 8 Zr and 1 Nb (Nb–C–Nb 180°). That count leaves out Bi.", "The formation energy is relative to ω-Zr (lower in r²SCAN than its usual form), bcc Nb, graphite and rhombohedral Bi.", "No lower state came from starting with parallel or opposed spins."]}, "run_times": {"relaxation_and_ground_state": ["The learned potential PET-MAD, first guess at the structure, which DFT may not use (24 atoms): 23 s on 4 vCPUs (AMD EPYC).", "Our DFT code, r²SCAN single point, 13 runs: from 13 s (24 atoms, 96 k-points, light settings) to 76 s (48 atoms, 50 k-points, spin-polarised, light settings) on 16 vCPUs (Intel Xeon), summing to 8.5 min.", "Our DFT code, r²SCAN relaxation, 2 runs (24 atoms): 44 s (243 k-points, 5 steps) and 52 s (96 k-points, 6 steps) on 16 vCPUs (Intel Xeon).", "Our DFT code, r²SCAN single point with band energies (24 atoms, 120 k-points, bands at 164 k-points): 64 s on 16 vCPUs (Intel Xeon).", "Our DFT code, r²SCAN single point with density of states (24 atoms, 42 k-points, 336-point k-mesh for the density of states): 27 s on 16 vCPUs (Intel Xeon).", "Our DFT code, r²SCAN+SOC single point with density of states (24 atoms, 42 k-points, 336-point k-mesh for the density of states): 81 s on 16 vCPUs (Intel Xeon).", "Together these used 3.5 vCPU-hours."]}}